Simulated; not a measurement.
{"formula": "Ag2ScInO4", "space_group": "P-3m1", "property": "electric field gradients and quadrupole couplings", "method": {"name": "r²SCAN", "program": "dft", "known_error": "In our tests on 74 crystals, 83 quadrupole couplings of various elements lay typically 10% from the measured ones, and within 25% four times in five, though small ones can be far off."}, "notes": ["The gradients are for atoms at rest. Vzz is the tensor's principal value of largest size. A coupling is the size of eQVzz/h, for the isotope's tabulated quadrupole moment Q (Stone, IAEA, INDC(NDS)-0833, 2021). A site's number counts its element's sites in the structure's order.", "Spin–orbit coupling is left out, which can move the gradients at and beside In. In our tests it moved some heavy elements' by next to nothing, and Bi's in Bi₂Se₃ by over half.", "The remaining notes are on the crystal's structure and ground state.", "r²SCAN puts Cu's and Ag's filled d levels too high, so such a compound's gap is typically 0.8 to 1.5 eV too narrow, and can close."], "values": {"sites": {"Ag": {"Vzz_1e21_V_per_m2": -19.4, "asymmetry": 0.0}, "Sc": {"Vzz_1e21_V_per_m2": 4.16, "asymmetry": 0.0, "isotope": "45Sc", "quadrupole_coupling_size_MHz": 22.1, "highest_NQR_line_MHz": 4.75}, "In": {"Vzz_1e21_V_per_m2": 6.19, "asymmetry": 0.0, "Vzz_axis": "along c", "isotope": "115In", "quadrupole_coupling_size_MHz": 116, "highest_NQR_line_MHz": 19.3}, "O1": {"Vzz_1e21_V_per_m2": 5.48, "asymmetry": 0.0, "isotope": "17O", "quadrupole_coupling_size_MHz": 3.39, "highest_NQR_line_MHz": 1.02}, "O2": {"Vzz_1e21_V_per_m2": 3.02, "asymmetry": 0.0, "isotope": "17O", "quadrupole_coupling_size_MHz": 1.87, "highest_NQR_line_MHz": 0.56}}}, "structure": {"cell": {"a": 3.243, "c": 12.524}, "sites": [["Ag", "2d", "1/3", "2/3", 0.246], ["Sc", "1a", 0, 0, 0], ["In", "1b", 0, 0, 0.5], ["O", "2d", "1/3", "2/3", 0.0805], ["O", "2d", "1/3", "2/3", 0.4126]], "relaxed_in": "r²SCAN", "starting_structure": "a calculated one from the Open Quantum Materials Database"}, "ground_state": {"method": "r²SCAN", "program": "dft", "energy_above_hull_meV_per_atom": 3, "magnetic_order": "none"}, "notes_on_the_results": {"notes": ["By Löwdin's projections, In's p orbital along the axis of Vzz holds 0.42 electrons, and the two across it 0.39 each on average. These counts move charge from anions to cations, so they compare only between sites with like neighbours, and to about 0.03 electron. In our tests an imbalance of under 0.2 electron followed the gradient poorly."]}, "run_times": {"this_property": ["r²SCAN single point with electric field gradients (8 atoms, 432 k-points): 8 s on 4 vCPUs (AMD EPYC).", "r²SCAN single point (8 atoms, 432 k-points): 10 s on 4 vCPUs (AMD EPYC).", "Together these used 72 vCPU-seconds."]}}